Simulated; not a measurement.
{"formula": "CuSbS2", "space_group": "Pnma", "property": "point defect", "of": {"defect": "Cu on Sb's site"}, "method": {"name": "DD-RSH-CAM supercell at one k-point, with the atoms held where r²SCAN+rVV10 left them after a search in PBEsol, and corrected for its size", "program": "VASP 6.6.1, with our DFT code for the band gap and the permittivities, and pydefect 0.10.1 for the correction", "known_error": "This sort of defect wasn't checked systematically, but donors' levels deeper than 0.1 eV were 0.4 eV from measured ones on average, and anion vacancies' 0.2 eV."}, "notes": ["Charges from 0 to −4 were calculated, in a supercell of 64 atoms whose images lie 9.7 Å apart. There, at one mean-value k-point, away from Γ, VASP relaxed 14 defect structures with PBEsol, and then, with r²SCAN+rVV10, the best at each charge that the defect held. A relaxation stops, often at its first step in the second functional, once it is predicted to gain under 4 meV more in the first or 8 meV in the second, and that gain is counted. One that runs out of steps may have up to 50 meV left. The size correction (after Kumagai and Oba) uses a static permittivity of 15 to 38 by axis.", "Where Cu has a partly filled d or f shell, its levels are less sure, since its structures and spins are r²SCAN's, and a hybrid too can misplace such a shell.", "Only the nearest neighbours are listed, so longer bonds may be left out.", "The remaining notes are on the crystal's structure and ground state.", "r²SCAN+rVV10 puts Cu's and Ag's filled d levels too high, so such a compound's gap is typically 0.6 to 1.1 eV too narrow, and can close."], "caution": "Some of these results are doubtful; see the notes after them.", "values": {"host_band_gap_eV": 1.78}, "structure": {"cell": {"a": 6.045, "b": 3.772, "c": 14.41}, "sites": [["Cu", "4c", 0.2458, 0.25, 0.1736], ["Sb", "4c", 0.2738, 0.25, 0.9364], ["S", "4c", 0.1216, 0.25, 0.3224], ["S", "4c", 0.378, 0.25, 0.5986]], "relaxed_in": "r²SCAN+rVV10", "starting_structure": "a measured one from the Crystallography Open Database"}, "ground_state": {"method": "r²SCAN+rVV10", "program": "our DFT code", "energy_above_hull_meV_per_atom": 2, "magnetic_order": "none"}, "notes_on_the_results": {"notes": ["VASP then ran DD-RSH-CAM on four of the defect's structures and on the perfect cell, with the atoms held. Those are the states that were stable in r²SCAN or might become so, and the hybrid hasn't tested any other charge. The valence-band top is the perfect cell's highest level, moved by r²SCAN's step from its k-point to the true top, and the gap of 1.8 eV is DD-RSH-CAM's by our DFT code. These values leave out spin–orbit coupling, which hardly changes the ground state's gap. DD-RSH-CAM's share of exact exchange falls from 100% at short range to 8% at long range, which is the inverse of the crystal's electronic permittivity, and is half way between at 0.4 Å. In our tests DD-RSH-CAM gives Cu₂O its measured gap, but makes those of CuCl, CuBr and CuI 0.5 to 0.8 eV too wide.", "As the Fermi level rises through the gap, the defect's charge seems to go from 0 to −1, then −2, then −4. (0/−1) isn't settled: at a charge of 0, a further hole may well be held like the one before it, but this method can't show by how much. (−1/−2) isn't settled, and came out 0.57 eV above the valence-band top and 1.21 eV below the conduction-band bottom. (−2/−4) isn't settled: at a charge of −3, no state was found that holds its hole, but with a calculated band mass of 4.8 free-electron masses that would be bound too tightly for a hydrogen-like model. Whatever that state's energy, the charges −2 and −4 cross 1.16 eV above the valence-band top and 0.63 eV below the conduction-band bottom. The charge of −2 may not be stable at all, since the state at a charge of −3 may lie lower. It isn't known whether the defect can turn positive.", "Counting from the valence-band top, the study from r²SCAN+rVV10's energies, in HSE06's gap of 1.6 eV, has (0/−1) not settled; (−1/−2) at 0.20 eV; (−2/−4) unsettled at 1.23 eV. That puts (−1/−2) 1.42 eV below HSE06's conduction-band bottom.", "At a charge of −2, it has 3 S at 2.22 Å, where Sb had 3 S at 2.44 to 2.58 Å, and lies 1.0 Å off the site. At a charge of −1, with one unpaired electron and 80% of the atoms' spin on one Cu, it has 3 S at 2.19 to 2.22 Å, where Sb had 3 S at 2.44 to 2.58 Å, and lies 1.1 Å off the site. At a charge of −4, it has 3 S at 2.22 Å, where Sb had 3 S at 2.44 to 2.58 Å, and lies 1.1 Å off the site.", "At a charge of 0, DD-RSH-CAM leaves a force of 1.3 eV/Å, net of any in the perfect cell, on an atom of a localised state that misses being stable by 0.24 eV, so that state might gain up to some tenths of an eV by relaxing.", "These further numbers aren't settled. By DD-RSH-CAM's own states, at 0, −1, −2 and −4, (0/−1) lies 0.13 eV inside the valence band. The energy of so spread a hole depends on the cell. At its one k-point, the perfect crystal's highest filled level lies 0.14 eV below the valence-band top, and the hole gains up to 0.14 eV by exchange with itself.", "The remaining notes are on the crystal's structure and ground state.", "Learned potentials relaxed some other structures of this formula and put them higher, and DFT didn't calculate them, so one may still be lower."]}, "run_times": {"this_property": ["Our DFT code, r²SCAN DFPT permittivity and Born charges with their ground state (16 atoms, 80 k-points, further k-points of its own for the field's response): 79 s on 16 vCPUs (AMD EPYC).", "Our DFT code, RPA@r²SCAN dielectric matrix at one q-point with its ground state (16 atoms, 4 k-points, 1,371 empty bands, 150 eV screening cutoff): 2.5 min on 16 vCPUs (Intel Xeon).", "Our DFT code, DD-RSH-CAM single point (16 atoms, 64 k-points): 3.9 min on 16 vCPUs (AMD EPYC).", "Our DFT code, DD-RSH-CAM's screened stand-in single point with band energies (16 atoms, 64 k-points, bands at 4 k-points): 4.3 min on 16 vCPUs (AMD EPYC).", "Our DFT code, r²SCAN single point, 2 runs (16 atoms): 13 s (30 k-points) and 25 s (120 k-points) on 4 vCPUs (Intel Xeon).", "Our DFT code, r²SCAN single point with band energies (16 atoms, 30 k-points, bands at 56 k-points): 8 s on 16 vCPUs (AMD EPYC).", "Our DFT code, r²SCAN single point with band energies, 5 runs (16 atoms): from 12 s (30 k-points, bands at 15 k-points) to 23 s (30 k-points, bands at 29 k-points) on 4 vCPUs, summing to 89 s.", "Our DFT code, HSE06 single point with band energies (16 atoms, 64 k-points, bands at 4 k-points): 4.4 min on 16 vCPUs (AMD EPYC).", "Our DFT code, r²SCAN DFPT Γ-point phonons, permittivity and Born charges with their ground state (16 atoms, 80 k-points, further k-points of its own for the field's response): 1.9 min on 16 vCPUs (AMD EPYC).", "pydefect, finite-size charge corrections, 17 runs: 2 to 4 s each on 4 vCPUs, summing to 48 s.", "Its runs, timed or not, include those on the perfect crystal, and the semilocal search for the defect's structures."]}}